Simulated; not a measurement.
{"formula": "K3Cu2MnCl9", "space_group": "P-3m1", "property": "magnetic ground state among collinear orders", "method": {"name": "r²SCAN+U (U = 3 eV on Cu and 1.7 eV on Mn)", "program": "dft", "known_error": "On oxides and halides with a U in our tests, it told rightly whether a magnet has a net moment or is an antiferromagnet in 158 of 184, missed measured ordered moments by 0.3 μB on average, and gave an order to 10 of 11 that really have none. Its competing phases and elements may have used any of our builds. Put on one zero, their energies agreed within 0.13 meV per atom in nine of ten, but about one magnetic run in fifty ended in another state."}, "notes": ["The moments are spins alone, and a site's is that within a sphere whose radius is about 0.4 of its atom's shortest bond.", "A label such as Cl1 counts that element's sites, in the structure's order.", "The polarisation is averaged over about 0.1 eV."], "caution": "Some of these results are doubtful; see the notes after them.", "structure": {"cell": {"a": 6.889, "c": 8.439}, "sites": [["K", "1a", 0, 0, 0], ["K", "2d", "1/3", "2/3", 0.3256], ["Cu", "2d", "1/3", "2/3", 0.8398], ["Mn", "1b", 0, 0, 0.5], ["Cl", "3e", 0.5, 0, 0], ["Cl", "6i", 0.1676, 0.8324, 0.6673]], "relaxed_in": "r²SCAN+U (U = 3 eV on Cu and 1.7 eV on Mn)", "starting_structure": "a calculated one from the Alexandria database"}, "values": {"magnetic_order": "ferrimagnetic", "kind_of_order_is_decided_in_this_method": true, "net_moment_μB_per_formula_unit": 3.0, "magnetisation_T": 0.1, "site_moments_μB": {"Cu": -0.42, "Mn": 4.19, "Cl1": -0.11, "Cl2": -0.05}, "spin_polarisation_at_fermi_level_percent": 100, "whole_band_gap_of_the_insulating_spin_eV": 4.01, "list_of_orders": [{"order": "parallel spins on Mn with Cu opposed", "energy_meV_per_magnetic_atom": 0}, {"order": "spins opposed in none of the Mn–Mn pairs at 6.89 Å and half at 8.44 Å", "energy_meV_per_magnetic_atom": 39}, {"order": "spins opposed in none of the Mn–Mn pairs at 6.89 Å and all at 8.44 Å (0.3 μB on Cu)", "energy_meV_per_magnetic_atom": 71}, {"order": "spins opposed in 2/3 of the Mn–Mn pairs at 6.89 Å and none at 8.44 Å (0.3 μB on Cu)", "energy_meV_per_magnetic_atom": 135}]}, "ground_state": {"method": "r²SCAN+U", "program": "dft", "energy_above_hull_meV_per_atom": 43}, "notes_on_the_results": {"notes": ["By their coarse meshes of k-points, the list's energies can be several meV off.", "The pairs that Cl bridges at over 140° are Cu–Cl–Cu at 4.81 Å (180°), all parallel; and Cu–Cl–Mn at 4.90 Å (179°), all opposed.", "This is the lowest state found from ten collinear starts. The list's distances and energies, per Mn, are from rougher runs with fewer k-points, on the structure relaxed from parallel spins. With the full k-points, and relaxed only where that promised a gain, the best other state of short period whose large spins aren't parallel (spins opposed in none of the pairs at 6.89 Å and all at 8.44 Å) lies 82 meV per Mn higher. An order that turns over less often, as with two layers up and two down, or unevenly, as with one spin in four, lies closer to parallel spins, at +34 meV per Mn with the full k-points, but isn't counted as the best other state. The list leaves out further states, from +146 up.", "The electrons with a U may settle in several states, and this is the lowest that a search found in this cell.", "The ground state's Fermi level lies about 1.0 eV below a gap of about 2.4 eV, with 2 holes between them for every 15 atoms. It is a half-metal, with its gap in the minority spin.", "The crystal comes out as a metal with its U, which suits insulators: a U favours moments, and an order of charges or orbitals that would open a gap can be missed."]}}